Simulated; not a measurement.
{"formula": "ScIrPtIn", "space_group": "I-4m2", "property": "electric field gradients and quadrupole couplings", "method": {"name": "r²SCAN", "program": "dft", "known_error": "These runs use's own PAW data, which differ from the ground state's."}, "notes": ["The gradients are for atoms at rest. Vzz is the tensor's principal value of largest size. A coupling is the size of eQVzz/h, for the isotope's tabulated quadrupole moment Q (Stone, IAEA, INDC(NDS)-0833, 2021).", "Spin–orbit coupling is left out, which can move the gradients at and beside Ir, Pt and In. In our tests it moved some heavy elements' by next to nothing, and Bi's in Bi₂Se₃ by over half.", "We haven't compared a gradient at Pt with measurement, so the known error doesn't cover it."], "caution": "Some of these results are doubtful; see the notes after them.", "values": {"sites": {"Sc": {"Vzz_1e21_V_per_m2": -1.13, "asymmetry": 0.0, "isotope": "45Sc", "quadrupole_coupling_size_MHz": 6.02, "highest_NQR_line_MHz": 1.29}, "Ir": {"Vzz_1e21_V_per_m2": 7.65, "asymmetry": 0.0, "Vzz_axis": "along c", "isotope": "191Ir", "quadrupole_coupling_size_MHz": 151, "highest_NQR_line_MHz": 75.5}, "Pt": {"Vzz_1e21_V_per_m2": 12.1, "asymmetry": 0.0}, "In": {"Vzz_1e21_V_per_m2": -0.53, "asymmetry": 0.0, "isotope": "115In", "quadrupole_coupling_size_MHz": 9.83, "highest_NQR_line_MHz": 1.64}}}, "structure": {"cell": {"a": 4.281, "c": 7.365}, "sites": [["Sc", "2a", 0, 0, 0], ["Ir", "2c", 0, 0.5, 0.25], ["Pt", "2d", 0, 0.5, 0.75], ["In", "2b", 0, 0, 0.5]], "relaxed_in": "r²SCAN", "starting_structure": "a calculated one from the Alexandria database"}, "ground_state": {"method": "r²SCAN", "program": "dft", "energy_above_hull_meV_per_atom": 15, "magnetic_order": "none"}, "notes_on_the_results": {"notes": ["By Löwdin's projections in the DFT code, Ir's d orbitals hold 8.19 electrons, and dxy + dx²−y² − (dxz + dyz)/2 − dz² is −0.07, with z along the axis of Vzz. These counts move charge from anions to cations, so they compare only between sites with like neighbours, and to about 0.03 electron. A positive imbalance makes Vzz more positive, but uneven p orbitals, which aren't counted, often outweigh it.", "The gradient at Pt is what is left of large parts that cancel.", "The gradient at Ir is less sure than the known error says.", "At Sc, Pt and In, a coarser mesh of k-points may change the gradient by up to a quarter, or by 0.04 × 10²¹ V/m² where it is small."]}, "run_times": {"this_property": ["r²SCAN single point with electric field gradients (4 atoms, 16,000 k-points): 4.4 min on 4 vCPUs (Intel Xeon).", "r²SCAN single point with electric field gradients on a coarser k-mesh as a check (4 atoms, 19×19×19 k-mesh): 84 s on 4 vCPUs (Intel Xeon).", "r²SCAN single point (4 atoms, 3,456 k-points): 33 s on 4 vCPUs (AMD EPYC).", "Together these used 25 vCPU-minutes."]}}